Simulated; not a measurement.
{"formula": "CaPd(CO3)2", "space_group": "R-3", "property": "band gap and magnetic moments under pressure", "method": {"name": "r²SCAN, from cells of slightly less and more volume with the shape and atoms relaxed, at 0 K", "program": "dft", "known_error": "In our tests of r²SCAN on nine mostly stiff crystals without moments, the gap's dE/d ln V was on average 1.0 eV from the measured one and its dE/dP 7 meV per GPa, though a soft crystal's error per GPa can be many times that, and those tests say nothing of a magnet's slopes."}, "notes": ["The remaining notes are on the crystal's structure and ground state.", "r²SCAN can choose the wrong magnetic order, or give one to a crystal that really has none."], "caution": "The crystal's structure or ground state is in some doubt; see the notes after the results.", "structure": {"cell": {"a": 4.931, "c": 16.272}, "sites": [["Ca", "3a", 0, 0, 0], ["Pd", "3b", 0, 0, 0.5], ["C", "6c", 0, 0, 0.245], ["O", "18f", 0.0064, 0.2638, 0.2461]], "relaxed_in": "r²SCAN", "starting_structure": "a calculated one from the Alexandria database"}, "values": {"gap_slope_with_pressure_meV_per_GPa": 11.6, "gap_slope_with_log_volume_eV": -1.08, "least_direct_gap_slope_with_log_volume_eV": -1.07, "log_moment_slope_with_log_volume": 0.03, "hydrostatic_bulk_modulus_GPa": 92.9}, "ground_state": {"method": "r²SCAN", "program": "dft", "energy_above_hull_meV_per_atom": 45, "band_gap_eV": 1.83, "magnetic_order": "antiferromagnetic", "kind_of_order_is_decided_in_this_method": false}, "notes_on_the_results": {"notes": ["With 2% less and more volume (steps of 0.02 in ln V), and the shape and atoms relaxed, in the same magnetic order, the pressure changes by +1.95 and −1.77 GPa, which is a bulk modulus of 92.9 GPa. Each 1% of volume changes a by 0.16% and c by 0.68%.", "The r²SCAN gap changes by +21 meV when squeezed and by −23 meV when stretched, so dE/d ln V is −1.08 eV and dE/dP is 11.6 meV per GPa.", "The gap stays direct, so the least direct gap has nearly the same slope.", "The integral of the spin density's size, which is 0.21 μB per atom, changes by −0.06% when squeezed and by +0.06% when stretched, so d ln m/d ln V is 0.03.", "The remaining notes are on the crystal's structure and ground state.", "The magnetic order is undecided, since the lowest states are too close to rank with confidence.", "The gap depends on the order: in r²SCAN and on the same k-points, another state, with a net moment of 2.0 μB per formula unit, has a gap that is 0.11 eV narrower.", "Without a U, the gap in r²SCAN of a compound with moments on an open d shell can be several times too narrow."]}, "run_times": {"this_property": ["r²SCAN relaxation in a fixed cell, 5 runs (20 atoms, 242 k-points, spin-polarised): from 16 s (2 steps) to 32 s (5 steps) on 16 vCPUs (Intel Xeon), summing to 2.0 min.", "r²SCAN single point with band energies, 3 runs (20 atoms, 242 k-points, bands at 28 k-points, spin-polarised): 13 to 16 s each on 16 vCPUs (Intel Xeon), summing to 45 s.", "Together these used 43 vCPU-minutes."]}}